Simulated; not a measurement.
{"formula": "RuP4", "space_group": "P-1", "property": "the gap and the moments in a hybrid functional", "method": {"name": "a hybrid functional, starting from the crystal as relaxed in r²SCAN", "program": "dft", "settings": {"hybrid": "PBE0"}, "run_in": "PBE0", "as_run": ["The DFT code calculated the crystal as relaxed in r²SCAN, with no atom moved, in PBE0, which has 25% exact exchange at every range, with the rest of exchange and correlation from PBE."], "in_general": "Bands and any moments are made self-consistent in the hybrid from the ground state's magnetic order, with atoms held and without spin–orbit coupling. The less a crystal screens, the more exact exchange it needs. In our tests against 125 nonmagnetic solids' measured gaps, HSE06 was mostly nearer where PBE0 gave under 5 eV, which averaged 0.5 too wide. PBE0 was nearer above. Beyond 6.5 eV both fell short. The DFT code gives the levels and the moments, and our own scripts find the band edges among them."}, "notes": ["The DFT code calculated the crystal as relaxed in r²SCAN, with no atom moved, in PBE0, which has 25% exact exchange at every range, with the rest of exchange and correlation from PBE."], "values": {"band_gap_by_PBE0_in_eV": 2.59}, "structure": {"cell": {"a": 4.732, "b": 7.17, "c": 7.548, "alpha": 111.1, "beta": 90.37, "gamma": 100.52}, "sites": [["Ru", "1a", 0, 0, 0], ["Ru", "2i", 0.0587, 0.6265, 0.3291], ["P", "2i", 0.1787, 0.1616, 0.7849], ["P", "2i", 0.2059, 0.7042, 0.8759], ["P", "2i", 0.273, 0.4272, 0.4508], ["P", "2i", 0.3409, 0.914, 0.5625], ["P", "2i", 0.3912, 0.1691, 0.2316], ["P", "2i", 0.4016, 0.6317, 0.0993]], "relaxed_in": "r²SCAN", "starting_structure": "a measured one from the Crystallography Open Database"}, "notes_on_the_results": {"notes": ["Band gap (PBE0): 2.59 eV, indirect, from a point near k = (−0.23, 0.37, 0.23) to a point near k = (−0.18, 0.06, 0.36). At their nearest, the two edges' k-points lie 0.28 Å⁻¹ apart. The least direct gap is 2.80 eV, at a point near k = (−0.22, 0.3, 0.22). r²SCAN's own gap is 1.31 eV, and its least direct gap is 1.50 eV. Here k is in the reciprocal axes of the conventional cell."]}, "run_times": {"this_calculation": ["PBE0 single point with band energies (15 atoms, 72 k-points, bands at 12 k-points): 57 s on 16 vCPUs (Intel Xeon)."]}}